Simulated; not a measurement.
{"material": "amorphous HfAl₂O₅", "defect": "interstitial K", "method": "These results are calculated by density functional theory, in the hybrid HSE06 unless a key names another functional. The film is modelled by 6 periodic cells, with no surface, which were chosen from 8 for a low energy and a wide gap. First the learned potential PET-MAD-S 1.6 quenched them from the melt at about 70 K/ps, with springs to keep hot anions from pairing. r²SCAN then aged each by keeping whichever of over 100 local disturbances lowered it, and r²SCAN+rVV10 relaxed it to zero stress. Plain r²SCAN then relaxed its atoms once more. Each site is a random hollow of a cell. The film only relaxes about the defect, and isn't melted or annealed with it, so an impurity that was there during growth may be bonded otherwise. The search can move the defect by a bond or more, and to another place at each charge. Our plane-wave PAW DFT code relaxed each charge at fixed volume and spin, first in r²SCAN (500 eV) from distorted starts and from the neighbouring charges' structures, and then in HSE06 (450 eV) from the best of those, at the k-point (¼, ¼, ¼), with Γ too for the band edges. Spin–orbit coupling and zero-point motion are left out. Charged cells have Kumagai and Oba's correction, and vertical levels that of Gake et al., both in our own code, with the film's dielectric constants from perturbation theory in r²SCAN, at Γ in one to three of its cells.", "known_error": "In our tests, mostly on vacancies, H and main-group guests in oxides and nitrides, a site's thermodynamic level in HSE06 moved by 0.05 eV in VASP at the same structures (root mean square), by 0.2 in a cell four times as large, and by 0.2 with 60% more starts, which moved a mean of six sites by 0.1. Most hardly moved, and a few by 1 eV or more. Those starts moved HSE06's vertical levels by 0.4 eV, and formation energies in both HSE06 and r²SCAN by 0.2, apart from two sites in Si₃N₄. Where we compared them, HSE06's gaps of such cells lay from about 1.5 eV under measured ones (SiO₂ and AlN) to about 1 over (Nb₂O₅), so whether a level near an edge is in a real film's gap isn't settled.", "check_against_measurements": "In HSE06, eleven vertical levels in amorphous oxides were 0.9 eV from measured absorption, photoemission and detrapping energies (root mean square), which misses our bar of 0.6, though an absorption also has the attraction that these leave out. The error in a change was 1.2 eV, against 2.1 for predicting none. HSE06's thermodynamic levels in two silicate glasses failed against redox potentials in melts: under 80% of pairs were in order, and changes were worse than predicting none. A melt compensates each charge and these cells don't, and the errors follow the defect's charge, by about 1 eV for each unit.", "definitions": "A level is the Fermi level at which two relaxed charges are equal in energy, whatever barrier lies between them. A vertical level keeps the atoms of its first charge, and has no attraction between electron and hole. Each method's edges are its own highest filled and lowest empty levels of the same cell with nothing added. They can be tail states, and they and the film's own traps can lie on the miscoordinated atoms that a fast quench leaves. U is the level at which a charge gains an electron less that at which it loses one. It is given only at sites where every carrier is on or beside the defect, and the spin on the K changes in both steps with no bond between anions made or broken, so its mean needn't be the difference of the mean levels. A carrier counts as spread if under about half of it lies in a sphere of 15 atoms' volume. So small a cell can't hold a shallow, hydrogen-like state. A state with no unpaired electron is spin-restricted. Each method has its own state of each charge, which is the lowest that it found, except that one with a spread carrier has to be 0.7 eV lower to count, and one with a carrier trapped elsewhere 0.5 eV. Charges that weren't tried can be lower, as the film itself can trap further carriers. A bond is any contact within 0.45 Å of the covalent radii's sum that no third atom bridges at over 80°. Formation energies have the Fermi level at the method's own valence edge, and exchange atoms with bcc K. They leave out what the glass itself gained, where undoing the defect shows a gain. If the K held all the change, its formal valence would be the charge. An atom's spin or share is that in its Voronoi cell.", "charges_tried": ["+1", "0"], "site": "6 of 6", "place_angstrom": [10.63, 7.89, 0.4], "the_host_cells_atoms_by_number_of_bonds_in_r2scan": {"Al": {"4": 12, "5": 16}, "Hf": {"5": 1, "6": 6, "7": 6, "8": 1}, "O": {"2": 1, "3": 59, "4": 10}}, "structure_before_relaxing_made_from_the_r2scan_host": {"lattice_angstrom": [[10.791, 0.1, -0.042], [0.098, 10.955, 0.252], [-0.041, 0.252, 10.757]], "positions_angstrom": {"Al1": [6.26, 1.24, 0.0], "Al2": [2.2, 8.17, 2.0], "Al3": [8.25, 2.68, 8.55], "Al4": [1.73, 4.39, 8.65], "Al5": [5.03, 7.85, 1.93], "Al6": [6.22, 3.87, 6.17], "Al7": [8.32, 8.06, 10.44], "Al8": [5.21, 2.36, 2.54], "Al9": [2.79, 6.66, 9.93], "Al10": [5.79, 10.55, 2.61], "Al11": [7.37, 8.32, 4.0], "Al12": [9.44, 3.88, 0.47], "Al13": [7.8, 1.38, 5.52], "Al14": [8.97, 5.98, 2.09], "Al15": [10.79, 7.15, 8.44], "Al16": [3.87, 10.4, 11.01], "Al17": [1.21, 5.73, 1.28], "Al18": [8.58, 11.52, 2.58], "Al19": [5.78, 8.23, 9.68], "Al20": [8.44, 5.61, 4.8], "Al21": [10.71, 4.69, 6.47], "Al22": [3.26, 4.06, 3.18], "Al23": [4.01, 8.1, 4.74], "Al24": [6.09, 8.08, 6.47], "Al25": [4.8, 5.66, 8.22], "Al26": [1.66, 9.48, 9.8], "Al27": [0.92, 7.46, 5.62], "Al28": [5.47, 5.59, 3.84], "Hf29": [10.23, 8.89, 2.64], "Hf30": [9.37, 9.44, 5.95], "Hf31": [7.17, 10.64, 8.34], "Hf32": [10.33, 0.57, 7.71], "Hf33": [10.05, 2.88, 3.55], "Hf34": [2.32, 0.38, 2.7], "Hf35": [3.43, 1.25, 8.37], "Hf36": [2.83, 5.14, 5.9], "Hf37": [5.97, 4.76, 0.58], "Hf38": [10.67, 1.09, 0.13], "Hf39": [4.91, 0.54, 5.57], "Hf40": [1.71, 1.91, 5.59], "Hf41": [2.41, 3.09, 0.57], "Hf42": [7.77, 5.65, 8.47], "O43": [0.86, 5.72, 5.5], "O44": [2.72, 6.77, 0.94], "O45": [7.21, 1.45, 9.35], "O46": [5.57, 7.2, 4.8], "O47": [9.09, 5.53, 6.43], "O48": [10.81, 8.14, 6.98], "O49": [5.6, 0.9, 3.52], "O50": [2.68, 7.49, 5.71], "O51": [5.9, 4.79, 9.34], "O52": [7.29, 10.73, 6.12], "O53": [8.58, 4.13, 9.64], "O54": [1.34, 9.62, 2.91], "O55": [8.56, 1.6, 7.09], "O56": [5.67, 6.25, 2.12], "O57": [6.11, 2.66, 1.03], "O58": [10.48, 11.08, 5.95], "O59": [9.45, 4.78, 3.56], "O60": [13.15, 9.38, 0.61], "O61": [-0.23, 8.3, 4.61], "O62": [5.24, 0.49, 7.6], "O63": [3.12, 10.33, 9.27], "O64": [6.23, 6.52, 7.42], "O65": [3.43, 2.3, 2.33], "O66": [1.74, 5.21, 10.32], "O67": [4.63, 0.95, 10.21], "O68": [6.18, 8.89, 2.85], "O69": [10.48, 3.11, 5.49], "O70": [4.88, 9.38, 5.66], "O71": [2.99, 0.43, 4.6], "O72": [7.94, 4.74, 1.31], "O73": [0.72, 7.22, 2.28], "O74": [6.04, 8.93, 8.05], "O75": [3.65, 8.19, 3.02], "O76": [0.9, 1.64, 3.52], "O77": [6.84, 4.92, 4.86], "O78": [8.54, 1.55, 3.9], "O79": [2.66, 2.94, 9.29], "O80": [6.27, 2.23, 5.59], "O81": [9.27, 2.2, 1.54], "O82": [0.21, 5.32, 8.19], "O83": [8.55, 9.76, 3.69], "O84": [9.18, 7.19, 9.13], "O85": [7.08, 11.22, 1.61], "O86": [5.12, 3.91, 3.25], "O87": [10.29, 5.37, 1.04], "O88": [3.62, 1.88, 6.47], "O89": [7.38, 3.86, 7.48], "O90": [9.89, 10.69, 1.68], "O91": [5.02, 8.71, 0.38], "O92": [1.57, 3.71, 6.96], "O93": [3.66, 5.63, 4.08], "O94": [1.4, 7.78, 9.37], "O95": [8.26, 6.88, 3.54], "O96": [2.59, 3.49, 4.71], "O97": [9.1, 9.95, 7.92], "O98": [0.3, 10.55, 9.79], "O99": [7.71, 8.2, 5.74], "O100": [4.42, 7.06, 9.39], "O101": [9.05, 7.74, 1.29], "O102": [0.27, 3.23, 10.95], "O103": [1.8, 1.01, 0.75], "O104": [1.81, 4.34, 2.19], "O105": [6.94, 6.92, 10.24], "O106": [2.96, 5.63, 8.12], "O107": [7.37, 9.47, 10.03], "O108": [9.83, 1.94, 9.12], "O109": [1.49, 0.99, 7.46], "O110": [4.17, 10.64, 2.01], "O111": [4.07, 4.28, 0.65], "O112": [4.7, 4.6, 6.67], "K113": [10.63, 7.89, 0.4]}}, "gap_in_hse06_ev": 5.51, "gap_in_r2scan_ev": 4.44, "levels": [{"charges": "+1/0", "above_valence_edge_in_hse06_ev": 4.78, "below_conduction_edge_in_hse06_ev": 0.73, "above_valence_edge_in_r2scan_ev": 3.95, "notes_on_hse06": ["Here a carrier lies mainly on the film's atoms beyond the defect's first neighbours at charge 0, in a trap that the film has anyway or that the defect made."]}], "states_in_hse06": [{"charge": "+1", "unpaired_electrons": 0, "lowest_of_the_charges_tried_at_fermi_levels": "below 4.78 eV", "formation_energy_in_r2scan_ev": -1.3, "correction_included_in_hse06_ev": 0.31, "bonds_of_the_added_K": "O at 2.45, O at 2.52, O at 2.60, O at 2.63, O at 2.63, O at 2.90, O at 2.90 Å", "other_minima": [{"uncorrected_energy_over_this_in_hse06_ev": 0.14, "unpaired_electrons": 0}], "unpaired_electrons_tried_in_either_method": [0], "starts": {"HSE06": 2, "r²SCAN": 11}, "largest_force_ev_per_angstrom": 0.038, "relaxed_positions_of_atoms_that_moved_over_0.15_angstrom": {"Al1": [6.13, 0.91, -0.16], "Al2": [2.39, 8.16, 1.99], "Al5": [5.29, 7.73, 1.66], "Al7": [8.26, 7.07, 10.91], "Al8": [5.25, 2.2, 2.48], "Al10": [5.74, 10.4, 2.56], "Al11": [7.32, 8.15, 4.01], "Al12": [9.74, 3.97, 0.22], "Al14": [9.28, 5.93, 2.25], "Al16": [3.65, 10.52, 11.06], "Al17": [1.41, 5.75, 1.25], "Al18": [8.46, 11.13, 2.8], "Al19": [5.64, 8.67, 9.73], "Al23": [4.12, 7.96, 4.64], "Al25": [4.87, 5.83, 8.26], "Hf29": [10.45, 8.85, 2.77], "Hf31": [7.01, 10.93, 8.2], "Hf37": [6.0, 4.51, 0.65], "Hf41": [2.53, 3.06, 0.46], "Hf42": [7.86, 5.62, 8.16], "O44": [2.82, 6.82, 0.84], "O45": [6.84, 1.77, 9.14], "O46": [5.75, 7.17, 4.63], "O51": [6.16, 5.21, 9.43], "O53": [8.7, 4.2, 9.48], "O54": [1.49, 9.57, 3.07], "O56": [5.71, 6.07, 2.06], "O57": [6.15, 2.46, 0.97], "O60": [12.93, 9.47, 0.68], "O62": [5.01, 0.35, 7.5], "O67": [4.31, 1.13, 10.27], "O68": [6.33, 8.79, 2.7], "O72": [8.12, 5.23, 0.97], "O73": [0.91, 7.17, 2.37], "O74": [6.32, 8.97, 8.09], "O75": [3.87, 8.1, 2.92], "O81": [9.56, 2.57, 1.44], "O83": [8.59, 9.61, 3.75], "O84": [9.06, 7.03, 9.3], "O86": [5.21, 3.84, 3.06], "O87": [10.51, 5.32, 1.08], "O90": [9.93, 10.78, 1.87], "O91": [4.68, 8.81, 0.42], "O93": [3.8, 5.55, 4.12], "O100": [4.43, 7.31, 9.25], "O101": [9.28, 7.63, 1.4], "O102": [0.41, 3.23, 10.49], "O104": [2.02, 4.33, 2.08], "O105": [6.7, 7.75, 10.83], "O107": [6.42, 10.41, 10.06], "O108": [9.45, 1.72, 9.29], "O109": [1.36, 1.08, 7.47], "O111": [4.16, 4.21, 0.36], "K113": [8.77, 9.56, -0.15]}}, {"charge": "0", "unpaired_electrons": 1, "carriers": "some trapped elsewhere in the film", "lowest_of_the_charges_tried_at_fermi_levels": "above 4.78 eV", "formation_energy_in_r2scan_ev": 2.65, "bonds_of_the_added_K": "O at 2.46, O at 2.55, O at 2.57, O at 2.58, O at 2.60, O at 2.87, O at 2.97, O at 3.00 Å", "atoms_with_most_spin": [{"atom": "Hf33", "spin": 0.29, "from_the_added_atom_angstrom": 6.0, "bonds": "O at 1.99, O at 2.01, O at 2.04, O at 2.10, O at 2.22 Å"}, {"atom": "Al13", "spin": 0.27, "from_the_added_atom_angstrom": 5.7, "bonds": "O at 1.79, O at 1.81, O at 1.83, O at 1.85 Å"}], "other_minima": [{"uncorrected_energy_over_this_in_hse06_ev": 0.17, "unpaired_electrons": 1}, {"uncorrected_energy_over_this_in_hse06_ev": 0.3, "unpaired_electrons": 1}], "unpaired_electrons_tried_in_either_method": [1], "starts": {"HSE06": 3, "r²SCAN": 23}, "largest_force_ev_per_angstrom": 0.032, "relaxed_positions_of_atoms_that_moved_over_0.15_angstrom": {"Al1": [6.11, 0.87, -0.18], "Al2": [2.38, 8.16, 1.98], "Al3": [8.1, 2.73, 8.56], "Al5": [5.3, 7.72, 1.62], "Al6": [6.07, 3.8, 6.15], "Al7": [8.23, 7.04, 10.91], "Al8": [5.22, 2.17, 2.47], "Al9": [2.82, 6.76, 9.81], "Al10": [5.65, 10.36, 2.55], "Al11": [7.31, 8.1, 4.0], "Al12": [9.72, 3.94, 0.24], "Al13": [7.77, 1.48, 5.37], "Al14": [9.26, 5.89, 2.25], "Al16": [3.59, 10.52, 11.07], "Al17": [1.4, 5.74, 1.23], "Al18": [8.39, 10.99, 2.69], "Al19": [5.65, 8.7, 9.71], "Al20": [8.4, 5.35, 4.77], "Al23": [4.11, 7.97, 4.63], "Al25": [4.88, 5.84, 8.27], "Hf29": [10.44, 8.81, 2.74], "Hf31": [7.01, 10.96, 8.14], "Hf32": [10.19, 0.64, 7.71], "Hf33": [9.84, 2.67, 3.63], "Hf37": [5.97, 4.47, 0.66], "Hf42": [7.86, 5.6, 8.15], "O44": [2.82, 6.82, 0.83], "O45": [6.77, 1.79, 9.13], "O46": [5.72, 7.15, 4.64], "O49": [5.53, 0.73, 3.47], "O51": [6.15, 5.22, 9.45], "O53": [8.69, 4.19, 9.47], "O54": [1.47, 9.56, 3.05], "O56": [5.69, 6.06, 2.04], "O57": [6.13, 2.42, 0.96], "O58": [10.33, 11.12, 5.97], "O59": [9.45, 4.62, 3.51], "O60": [12.89, 9.44, 0.65], "O62": [4.99, 0.33, 7.49], "O63": [2.96, 10.35, 9.29], "O67": [4.29, 1.1, 10.27], "O68": [6.3, 8.77, 2.71], "O72": [8.09, 5.19, 0.97], "O73": [0.91, 7.15, 2.36], "O74": [6.33, 8.98, 8.06], "O75": [3.86, 8.08, 2.9], "O77": [6.75, 4.79, 4.84], "O78": [8.35, 1.28, 3.65], "O80": [6.11, 2.18, 5.55], "O81": [9.52, 2.53, 1.44], "O83": [8.58, 9.5, 3.68], "O84": [9.04, 7.03, 9.31], "O85": [7.01, 11.03, 1.6], "O86": [5.2, 3.83, 3.01], "O87": [10.49, 5.32, 1.05], "O91": [4.69, 8.85, 0.41], "O93": [3.78, 5.54, 4.1], "O95": [8.31, 6.69, 3.61], "O100": [4.43, 7.34, 9.25], "O101": [9.25, 7.59, 1.42], "O102": [0.4, 3.22, 10.49], "O104": [2.03, 4.34, 2.06], "O105": [6.69, 7.76, 10.84], "O107": [6.45, 10.41, 10.0], "O108": [9.4, 1.7, 9.32], "O109": [1.35, 1.1, 7.47], "O110": [4.02, 10.65, 2.05], "O111": [4.15, 4.18, 0.33], "K113": [8.79, 9.47, -0.24]}}]}